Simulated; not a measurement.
{"material": "amorphous SiO₂/largely crystalline HfO₂ with an oxide layer of 75% Ga and 25% Eu", "family": "dipole layers between amorphous silica and largely crystalline hafnia", "design": {"dopant": "Eu", "codopant": "Ga", "share": 75}, "added_cations_1e14_per_cm2": {"Eu": 1.81, "Ga": 5.44}, "method": "Learned potentials made this structure. NEP89 quenched the two films, and PET-MAD relaxed them, and then, with every mass set to 25 u, melted the middle of the stack at 5000 K, held it at 3200 K for 4.5 ps, cooled it to 1400 K in 9 ps and then to 100 K, and relaxed it. r²SCAN in VASP at 420 eV (PAW, Γ point, dipole correction) then relaxed it for up to 12 steps, towards 0.12 eV/Å. Atoms tagged 0 stayed where the potentials put them, and those tagged 2 moved as one body. A threshold shift is the vacuum step of a blank, which is the same stack with a layer of HfO₂, less this stack's. The learned potential is poor for open 4f shells, so it melted Y in place of Eu, and only the DFT relaxation tells the two apart. There Eu is trivalent, with its 4f electrons held in the core, so their levels are left out of the gap. Our DFT code has no PAW file of Eu, Gd or Yb with 4f in the core, so VASP calculated these cells. The undoped ones are our DFT code's.", "check_against_measurements": "This method missed its check: for six elements, differences between mean shifts were 0.32 V off, where 0.25 was allowed and predicting no change gives 0.44. That supports a large change's direction, and not its size. The other quantities are unchecked. No measured shift was compared for Eu. No measured shift was compared for Ga.", "limits": "There is no silicon channel, gate metal or fixed charge, and the layer was put at the interface by hand. The potentials have no explicit long-range electrostatics. PET-MAD's energies favour large dipoles more than r²SCAN's do, so it probably exaggerates differences between layers. The slab's free faces can set its gap. The melt's height is fixed by an assumed volume for each oxide, which the added thickness mostly repeats.", "note": "This is one small glass. Its step scatters from glass to glass by 0.6 to 1.2 V, depending on the layer, so only the mean of many is a prediction. A state's shares are of its weight inside VASP's PAW spheres, and another division would give other shares.", "zero_of_the_shifts": "The blank only adds HfO₂ to HfO₂, which should shift nothing, yet its vacuum step lies 0.26 ± 0.05 V from that of the stack with no layer, for an unknown cause. So the zero of these shifts is unsure by about that much, and those from the blank were mostly more negative than the measured ones. This layer's mean shift is negative from the blank and positive from the stack with no layer, so the calculation doesn't show which way it moves a threshold.", "threshold_shift_of_all_cells_V": {"mean": -0.096, "standard_error": 0.076, "cells": 128, "mean_from_the_stack_with_no_layer": 0.169}, "r2SCAN": {"vacuum_step_hafnia_less_silica_eV": -2.208, "slab_gap_eV": 3.82, "highest_filled_state_shares": {"O": 0.92, "Si": 0.0, "Hf": 0.0, "Ga": 0.0, "Eu": 0.08}, "lowest_empty_state_shares": {"O": 0.14, "Si": 0.0, "Hf": 0.86, "Ga": 0.0, "Eu": 0.0}, "threshold_shift_V": 0.664, "largest_force_left_eV_per_angstrom": 0.098, "dopants": {"Eu": {"effective_coordination_number": 4.56, "oxygen_bond_angstrom": 2.273, "share_of_its_oxygens_on_Si": 0.6, "share_of_its_oxygens_on_Hf": 0.2}, "Ga": {"effective_coordination_number": 4.08, "oxygen_bond_angstrom": 1.879, "share_of_its_oxygens_on_Si": 0.53, "share_of_its_oxygens_on_Hf": 0.29}}, "Si_O_Si_bridges": 40, "oxygens_on_one_Si": 16, "O_O_bonds": 0}, "structure_from_the_learned_potentials": {"cell_angstrom": [10.5, 10.5, 29.0], "elements": "O Si Si Si O O O Si O O O O O O O Si O O Si Si O O Si O O Si O O Si O Si O Si O Si O O O Si O O O O O Si Si O O O Si O O O O Si O O Si O O O O O Si O Si O Si Si Si O O O O O Hf O Hf O O Hf Hf Hf Hf Hf O O O Hf O O O O Hf O Hf O O O O O O O O O O O O O Hf O Hf Hf O Hf Hf O O O O Hf Hf O O O Hf O O Hf O Hf Hf Hf O O O Hf O O O O Hf O O Ga O O Ga Ga Ga Ga O O O O O Ga Eu O O Eu O O O", "tags": "11101010011010101100010010001110100001111110111101101010100001010011101011112111111121212122222122121222122212212221111121112221112222112212212111111111111111111111", "positions_angstrom": [[5.419, 6.945, 13.627], [7.314, 9.788, 10.334], [5.336, 7.716, 15.095], [6.634, 8.382, 7.557], [2.729, 3.015, 14.293], [3.826, 2.789, 8.872], [7.521, 0.876, 10.504], [9.465, 2.589, 8.325], [0.504, 2.255, 7.861], [1.608, 8.144, 16.462], [0.885, 8.41, 10.274], [0.215, 10.23, 7.819], [6.214, 5.733, 11.568], [9.564, 5.928, 6.138], [6.113, 9.414, 11.428], [0.152, 10.073, 6.183], [1.034, 4.711, 13.637], [8.264, 5.966, 13.963], [8.408, 1.641, 5.888], [4.251, 2.934, 7.333], [5.741, 6.997, 7.559], [6.676, 8.652, 14.91], [5.97, 5.375, 7.48], [7.142, 5.053, 6.416], [7.617, 3.557, 10.9], [5.689, 0.572, 6.15], [8.088, 7.968, 7.014], [10.138, 7.206, 8.448], [4.626, 10.282, 11.622], [2.434, 5.661, 15.704], [6.36, 4.445, 10.505], [8.391, 1.663, 7.523], [3.978, 2.508, 10.442], [6.766, 9.087, 9.0], [2.854, 0.858, 6.196], [1.548, 0.157, 5.524], [4.211, 0.313, 5.48], [1.392, 0.498, 10.017], [9.905, 7.778, 10.024], [10.037, 2.461, 18.14], [5.062, 3.614, 10.908], [1.1, 9.775, 12.407], [2.68, 2.806, 11.354], [4.683, 4.481, 7.033], [0.986, 9.01, 13.811], [5.092, 5.494, 12.902], [9.321, 3.727, 15.0], [9.559, 2.276, 9.868], [3.076, 2.492, 6.271], [8.42, 2.156, 10.996], [9.324, 6.692, 11.048], [6.43, 4.784, 8.916], [1.468, 7.436, 13.761], [9.149, 4.119, 7.929], [8.956, 5.338, 15.251], [2.651, 0.53, 7.806], [3.55, 5.516, 12.441], [9.586, 7.378, 6.915], [9.504, 0.503, 5.49], [8.792, 3.213, 5.49], [6.974, 1.133, 5.3], [4.634, 1.037, 10.571], [6.045, 9.573, 6.645], [2.715, 9.27, 16.093], [5.433, 1.809, 7.187], [8.686, 4.574, 6.435], [9.17, 2.063, 12.375], [1.715, 9.654, 10.914], [1.268, 6.059, 14.606], [1.196, 0.878, 8.44], [8.753, 9.013, 10.53], [10.424, 8.464, 6.018], [8.607, 10.343, 19.619], [1.438, 2.965, 19.913], [0.079, 5.451, 18.521], [8.633, 6.582, 18.312], [10.23, 1.261, 21.885], [3.426, 3.798, 19.579], [4.989, 7.893, 20.048], [8.271, 5.04, 19.558], [5.061, 1.309, 17.75], [10.052, 3.85, 19.572], [10.291, 9.217, 19.513], [6.706, 9.151, 19.542], [6.73, 5.04, 23.274], [2.955, 5.351, 18.374], [4.981, 8.992, 23.638], [5.061, 2.618, 20.105], [4.981, 7.624, 22.168], [1.555, 2.992, 16.59], [3.225, 3.79, 21.688], [6.73, 6.508, 21.879], [10.233, 3.79, 21.691], [10.229, 5.039, 23.276], [3.228, 1.261, 21.882], [8.418, 1.112, 18.089], [4.977, 3.743, 23.638], [1.482, 8.989, 23.64], [6.792, 7.568, 18.244], [10.229, 6.509, 21.883], [4.808, 10.434, 19.453], [1.482, 3.742, 23.65], [1.479, 0.932, 23.7], [8.48, 0.935, 23.699], [4.593, 3.071, 16.457], [8.476, 6.187, 23.697], [6.737, 3.788, 21.69], [4.981, 0.933, 23.692], [5.268, 5.002, 19.287], [4.98, 2.374, 22.167], [6.737, 9.037, 21.685], [1.406, 1.498, 18.118], [1.479, 7.624, 22.165], [1.478, 6.186, 23.698], [8.48, 7.626, 22.166], [1.518, 6.838, 17.95], [6.829, 2.466, 17.978], [5.258, 0.607, 15.939], [8.45, 2.529, 20.083], [1.456, 7.824, 19.893], [10.23, 10.286, 23.271], [3.21, 9.327, 19.564], [6.705, 10.43, 18.003], [5.273, 6.607, 16.272], [3.231, 6.51, 21.883], [6.732, 10.289, 23.27], [10.232, 9.038, 21.684], [10.484, 0.037, 17.551], [6.759, 3.679, 19.6], [8.54, 7.874, 20.069], [1.479, 2.377, 22.174], [8.482, 2.378, 22.172], [3.229, 10.285, 23.27], [8.485, 3.744, 23.649], [3.376, 7.926, 18.126], [10.416, 6.07, 15.514], [3.229, 5.038, 23.274], [6.733, 1.26, 21.88], [2.883, 10.415, 17.292], [4.981, 6.186, 23.7], [8.483, 8.992, 23.641], [4.92, 6.662, 18.218], [3.229, 9.037, 21.683], [3.286, 2.17, 18.459], [0.761, 3.066, 14.895], [1.485, 0.001, 19.652], [9.969, 9.091, 14.4], [10.131, 10.364, 15.703], [3.092, 3.947, 16.038], [8.719, 2.138, 14.106], [6.825, 10.419, 15.286], [5.457, 4.18, 13.706], [10.38, 1.459, 14.727], [1.851, 9.976, 14.864], [8.39, 0.366, 16.175], [4.542, 0.345, 13.095], [2.565, 4.019, 12.694], [4.925, 2.135, 14.31], [4.049, 8.677, 15.386], [7.074, 1.404, 14.151], [7.777, 7.267, 12.476], [8.193, 5.575, 16.654], [10.103, 7.909, 18.004], [3.326, 9.398, 11.094]]}, "structure_after_r2SCAN": {"cell_angstrom": [10.5, 10.5, 29.0], "elements": "O Si Si Si O O O Si O O O O O O O Si O O Si Si O O Si O O Si O O Si O Si O Si O Si O O O Si O O O O O Si Si O O O Si O O O O Si O O Si O O O O O Si O Si O Si Si Si O O O O O Hf O Hf O O Hf Hf Hf Hf Hf O O O Hf O O O O Hf O Hf O O O O O O O O O O O O O Hf O Hf Hf O Hf Hf O O O O Hf Hf O O O Hf O O Hf O Hf Hf Hf O O O Hf O O O O Hf O O Ga O O Ga Ga Ga Ga O O O O O Ga Eu O O Eu O O O", "tags": "11101010011010101100010010001110100001111110111101101010100001010011101011112111111121212122222122121222122212212221111121112221112222112212212111111111111111111111", "positions_angstrom": [[5.687, 6.77, 13.651], [7.37, 9.68, 10.36], [5.646, 7.546, 15.097], [6.634, 8.382, 7.557], [3.019, 2.864, 14.298], [3.826, 2.789, 8.872], [7.689, 0.737, 10.626], [9.465, 2.589, 8.325], [0.504, 2.255, 7.861], [1.993, 7.863, 16.458], [0.953, 8.376, 10.226], [0.215, 10.23, 7.819], [6.375, 5.614, 11.575], [9.564, 5.928, 6.138], [6.148, 9.331, 11.416], [0.152, 10.073, 6.183], [1.271, 4.536, 13.695], [8.514, 5.706, 14.043], [8.408, 1.641, 5.888], [4.251, 2.934, 7.333], [5.741, 6.997, 7.559], [7.005, 8.449, 14.88], [5.97, 5.375, 7.48], [7.142, 5.053, 6.416], [7.658, 3.424, 10.829], [5.689, 0.572, 6.15], [8.088, 7.968, 7.014], [10.138, 7.206, 8.448], [4.694, 10.197, 11.552], [2.69, 5.434, 15.773], [6.428, 4.359, 10.477], [8.391, 1.663, 7.523], [4.05, 2.432, 10.413], [6.766, 9.087, 9.0], [2.854, 0.858, 6.196], [1.548, 0.157, 5.524], [4.211, 0.313, 5.48], [1.414, 0.462, 10.022], [9.993, 7.692, 10.03], [10.459, 2.222, 18.161], [5.124, 3.542, 10.901], [1.266, 9.602, 12.412], [2.77, 2.684, 11.361], [4.683, 4.481, 7.033], [1.204, 8.791, 13.791], [5.311, 5.343, 12.912], [9.634, 3.493, 15.1], [9.617, 2.221, 9.852], [3.076, 2.492, 6.271], [8.534, 2.081, 11.022], [9.571, 6.579, 11.104], [6.43, 4.784, 8.916], [1.718, 7.232, 13.782], [9.149, 4.119, 7.929], [9.241, 5.1, 15.32], [2.651, 0.53, 7.806], [3.75, 5.404, 12.533], [9.586, 7.378, 6.915], [9.504, 0.503, 5.49], [8.792, 3.213, 5.49], [6.974, 1.133, 5.3], [4.738, 0.971, 10.514], [6.045, 9.573, 6.645], [3.017, 9.048, 16.065], [5.433, 1.809, 7.187], [8.686, 4.574, 6.435], [9.328, 2.122, 12.378], [1.792, 9.601, 10.87], [1.534, 5.871, 14.664], [1.196, 0.878, 8.44], [8.76, 8.817, 10.542], [10.424, 8.464, 6.018], [9.038, 10.095, 19.619], [1.875, 2.731, 19.91], [0.502, 5.216, 18.536], [9.068, 6.346, 18.343], [10.675, 1.036, 21.858], [3.862, 3.535, 19.551], [5.425, 7.657, 20.041], [8.717, 4.796, 19.568], [5.505, 1.121, 17.77], [10.489, 3.613, 19.563], [10.721, 8.983, 19.502], [7.138, 8.925, 19.527], [7.175, 4.815, 23.246], [3.366, 5.102, 18.397], [5.426, 8.767, 23.611], [5.511, 2.38, 20.082], [5.426, 7.399, 22.14], [1.927, 2.7, 16.602], [3.67, 3.565, 21.66], [7.174, 6.283, 21.852], [10.678, 3.564, 21.663], [10.674, 4.814, 23.249], [3.672, 1.036, 21.855], [8.85, 0.895, 18.119], [5.422, 3.518, 23.611], [1.927, 8.764, 23.612], [7.219, 7.342, 18.261], [10.674, 6.284, 21.856], [5.219, 10.174, 19.404], [1.926, 3.517, 23.623], [1.924, 0.706, 23.673], [8.924, 0.71, 23.672], [4.953, 2.86, 16.497], [8.921, 5.962, 23.67], [7.182, 3.562, 21.663], [5.426, 0.708, 23.665], [5.698, 4.742, 19.228], [5.425, 2.149, 22.139], [7.182, 8.812, 21.657], [1.824, 1.246, 18.113], [1.924, 7.398, 22.137], [1.923, 5.96, 23.67], [8.925, 7.401, 22.138], [1.945, 6.573, 17.936], [7.264, 2.251, 17.978], [5.637, 0.38, 15.983], [8.874, 2.291, 20.07], [1.889, 7.594, 19.898], [10.674, 10.061, 23.243], [3.616, 9.087, 19.548], [7.145, 10.221, 18.021], [5.61, 6.466, 16.296], [3.676, 6.284, 21.856], [7.177, 10.064, 23.242], [10.677, 8.813, 21.656], [10.853, -0.186, 17.558], [7.198, 3.463, 19.585], [8.972, 7.633, 20.066], [1.924, 2.151, 22.147], [8.926, 2.153, 22.144], [3.674, 10.06, 23.242], [8.93, 3.518, 23.621], [3.78, 7.674, 18.14], [10.68, 5.883, 15.563], [3.673, 4.813, 23.247], [7.178, 1.035, 21.852], [3.19, 10.164, 17.27], [5.426, 5.961, 23.673], [8.928, 8.767, 23.613], [5.346, 6.446, 18.242], [3.674, 8.812, 21.655], [3.701, 1.884, 18.478], [1.084, 2.854, 14.912], [1.901, -0.246, 19.652], [10.198, 8.866, 14.414], [10.493, 10.183, 15.685], [3.435, 3.723, 16.043], [9.029, 1.938, 14.131], [7.209, 10.207, 15.315], [5.711, 4.022, 13.691], [10.718, 1.246, 14.648], [2.066, 9.737, 14.884], [8.765, 0.246, 16.177], [4.582, 0.227, 13.038], [2.773, 3.89, 12.7], [5.241, 1.921, 14.272], [4.354, 8.506, 15.33], [7.407, 1.122, 14.1], [8.031, 7.124, 12.585], [8.508, 5.322, 16.742], [10.535, 7.661, 18.025], [3.402, 9.34, 10.988]]}, "run_times": ["melt and quench of 2 cells with the learned potential PET-MAD, 64 runs (164 atoms): 3,142 to 5,667 s each on 4 vCPUs (AMD EPYC).", "r²SCAN relaxation in VASP, 128 runs (164 atoms): 1,102 to 7,473 s each on 16 vCPUs (AMD EPYC, Intel Xeon).", "HSE06 single point in VASP, 4 runs (164 atoms): 1,458 to 1,995 s each on 16 vCPUs (AMD EPYC, Intel Xeon)."]}